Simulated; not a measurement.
{"formula": "Ni2GaSbO6", "space_group": "R3", "property": "refractive index and optical absorption", "method": {"name": "r²SCAN+U by independent particles, moved to HSE06's gap, without excitons, local fields, phonons or spin–orbit coupling", "program": "dft", "known_error": "We have no test on magnets, and in our tests on 54 other crystals with direct gaps over 1.2 eV, it missed the refractive index measured below the gap by 3% on average."}, "notes": ["In a magnet one shift for all transitions is crude, and those within an ion's own shell, which colour many such crystals, are missing. If p, d or f levels of Sb form a band edge, spin–orbit coupling mixes them, which can brighten a weak or forbidden transition, though not one that parity forbids, and can shrink the spread between polarisations.", "The onsets share the error of HSE06's gap. In our tests on 44 magnetic insulators of 3d metals, HSE06 missed the measured gap, mostly an edge of absorption, by 0.7 eV on average, and was usually too wide.", "The remaining notes are on the crystal's structure and ground state.", "In our tests on oxides of divalent Mn or Ni, the gap in r²SCAN with a U was mostly too narrow, by up to 1.8 eV.", "r²SCAN+U can choose the wrong magnetic order, or give one to a crystal that really has none."], "values": {"refractive_index_at_long_wavelengths": 2.03, "electronic_permittivity": 4.11, "refractive_index_at_589_nm": 2.08, "refractive_index_at_589_nm_by_polarisation": {"across c": 2.08, "along c": 2.06}, "birefringence_at_long_wavelengths": 0.017, "birefringence_at_589_nm": 0.017, "abbe_number": 29, "onset_of_direct_absorption_at_1_per_μm_eV": 3.79, "onset_above_band_gap_eV": 0.65, "onset_of_direct_absorption_at_10_per_μm_eV": 4.82, "direct_absorption_at_589_nm_per_μm": 0, "efficiency_of_an_ideal_solar_cell_0.5_μm_thick_by_direct_absorption_percent": 1.1}, "structure": {"cell": {"a": 5.109, "c": 13.673}, "sites": [["Ni", "3a", 0, 0, 0], ["Ni", "3a", 0, 0, 0.4968], ["Ga", "3a", 0, 0, 0.2068], ["Sb", "3a", 0, 0, 0.7008], ["O", "9b", 0.0399, 0.6829, 0.2695], ["O", "9b", 0.0403, 0.3559, 0.7695]], "relaxed_in": "r²SCAN+U (U = 2.4 eV on Ni)", "starting_structure": "a calculated one from the Alexandria database"}, "ground_state": {"method": "r²SCAN+U", "program": "dft", "energy_above_hull_meV_per_atom": 34, "magnetic_order": "ferrimagnetic"}, "notes_on_the_results": {"notes": ["Every transition is moved up by 0.94 eV, which makes the least direct gap 3.18 eV, as in HSE06. The band gap in HSE06 is 3.14 eV, and without a phonon or the flip of a spin nothing is absorbed between the two.", "The transition across r²SCAN+U's least direct gap, at Γ, is weak: its Kane energy 2|p|²/m is 0.28 eV, as a mean over polarisations (0.42 across c and 0.00 along c). That is summed over the 2 transitions within about 0.03 eV of the lowest. The first transition at that point whose mean Kane energy is 1 eV or more lies 0.77 eV higher.", "Direct absorption that is under 1 per μm, but can still matter in a thick piece, begins at the least direct gap of 3.18 eV.", "Some polarisation reaches 1 per μm at 3.73 eV, and at 3.88 eV all of them do, a spread of 0.16 eV. By axis, it is first reached at 3.73 eV across c and 3.88 eV along c.", "Up to 10 eV, the mean ε₂, smoothed, has peaks of 2.7 at 5.5 eV and 4.0 at 7.1 eV.", "Sunlight (AM1.5G) offers 1.2 mA/cm² above the band gap of 3.14 eV, of which a film 500 nm thick on a mirror, with no reflection at its front, absorbs 0.4. With only the radiative loss of a perfect absorber with that gap, a film's efficiency would be 1.1%.", "The remaining notes are on the crystal's structure and ground state.", "Its opposed Ni moments are equal, as in an antiferromagnet, and it counts as ferrimagnetic only because no symmetry relates their sites."]}, "run_times": {"this_property": ["HSE06 single point with band energies (10 atoms, 4×4×4 k-mesh, bands at 1 k-point, spin-polarised): 34 s on 16 vCPUs (AMD EPYC).", "r²SCAN+U single point with independent-particle optics, 2 runs (10 atoms, 432 k-points, spin-polarised): 54 s (1 k-point for the optics, 24 empty bands) and 1.8 min (36 empty bands) on 16 vCPUs (AMD EPYC).", "Together these used 53 vCPU-minutes."]}}